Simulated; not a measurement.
{"formula": "SrAu2As4", "space_group": "Fddd", "property": "plasma frequency and Fermi velocity", "method": {"name": "r²SCAN+rVV10", "program": "The DFT code and BoltzTraP2 26.3.1", "known_error": "In our tests on 28 metals, its plasma frequencies missed the measured ones by 13% in the median and were mostly too high, most of all in the magnets Fe and FeSn, at 1.7 and 2.6 times the measured."}, "notes": ["BoltzTraP2 interpolated the bands from 770 irreducible k-points. The sums over the Fermi surface are at 300 K, without spin–orbit coupling. The plasma frequency is Drude's, unscreened. All electrons are taken to have one mean free path λ, which isn't calculated. Correlations that make electrons heavier are left out."], "caution": "Some of these results are doubtful; see the notes after them.", "structure": {"origin_choice": 2, "cell": {"a": 6.34, "b": 9.477, "c": 22.611}, "sites": [["Sr", "8a", 0.125, 0.125, 0.125], ["Au", "16g", 0.125, 0.125, 0.2989], ["As", "32h", 0.0426, 0.0067, 0.5526]], "relaxed_in": "r²SCAN+rVV10", "starting_structure": "a calculated one, made by putting other elements into a structure from the Materials Project or the Crystallography Open Database and relaxing it with the learned potential PET-OMat"}, "values": {"plasma_frequency_eV": 0.48, "rms_fermi_velocity_1e5_m_per_s": 2.91, "resistivity_times_mean_free_path_1e-16_ohm_m2": 711, "lowest_plasma_frequency_eV": 0.32, "highest_plasma_frequency_eV": 0.58, "resistivity_times_mean_free_path_along_best_axis_1e-16_ohm_m2": 445, "resistivity_times_mean_free_path_along_worst_axis_1e-16_ohm_m2": null}, "ground_state": {"method": "r²SCAN+rVV10", "program": "dft", "energy_above_hull_meV_per_atom": 44, "magnetic_order": "none"}, "notes_on_the_results": {"notes": ["The plasma frequency is 0.58 eV along a, 0.49 along c and 0.32 along b, with a root mean square of 0.48. On their own k-mesh, these sums have 0.025 states per eV and atom at the Fermi level.", "The resistivity times λ is 445 × 10⁻¹⁶ Ω m² along a, 909 along c and 1100 along b, with a harmonic mean of 711. A product of over 999 isn't given as a value, since it is only rough, and the k-mesh's noise can make it far too low.", "In this method it has few carriers, whose number rests on a slight overlap of the bands, so these figures are only rough.", "The remaining notes are on the crystal's structure and ground state.", "The ground state's bands, in r²SCAN+rVV10, touch or overlap only slightly, and that functional can close a real gap."]}, "run_times": {"this_property": ["r²SCAN+rVV10 single point with band energies, 7 runs (14 atoms, 147 k-points): from 29 s (bands at 54 k-points) to 2.0 min (bands at 320 k-points) on 16 vCPUs (Intel Xeon), summing to 7.5 min.", "BoltzTraP2, band interpolation and Boltzmann transport, 4 runs (14 atoms): from 3 s (3 bands, 54 irreducible k-points) to 5 s (2 bands, 770 irreducible k-points) on 4 vCPUs (AMD EPYC), summing to 15 s.", "Together these used 2.0 vCPU-hours."]}}